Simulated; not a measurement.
{"formula": "Ce6Si4S17", "space_group": "P-1", "property": "a lanthanide's 4f levels, the gap with them, and whether a valence holds", "method": {"name": "r²SCAN+U on the 4f shell, starting from the crystal as relaxed in r²SCAN", "program": "our DFT code", "settings": {"U": 5, "valence": 3}, "run_in": "r²SCAN+U, with Ce³⁺ and U = 5 eV", "in_general": "The crystal is recalculated, unmoved, with U on the 4f electrons, their spins usually parallel, without spin–orbit coupling or multiplets. Gaps are mostly too narrow: at U = 5 eV, EuO gets 0.3 eV in its measured cell, against 0.9 measured (Steeneken, arXiv:1203.6771), and less if relaxed without U. Trivalent ions' 4f levels lie too low against anions' states (empty ones by 1.5–2.5 eV in four oxides), widening Ce³⁺'s gaps. Our DFT code or VASP gives the states and their weights on the 4f shell, and our own scripts steer the shell to its valence and read the levels from those weights.", "caveats": ["This method tends to put a trivalent ion's 4f levels too low against an anion's states. At U = 5 eV, measured gaps put that error at 1.5 to 2.5 eV for the empty levels of four oxides. Filled levels seem at least as far off, and the error may be different beside other anions. The filled level here may really lie above the anion's states.", "The U of 5 eV was chosen here among published values, partly by the measured gaps of the lanthanides' sesquioxides, which may have included this crystal."]}, "notes": ["Which orbitals are filled was chosen by a search in PBEsol+U, which doesn't prove that no filling is lower."], "values": {"band_gap_with_the_4f_electrons_by_r²SCAN+U_in_eV": 2.89, "position_of_the_highest_filled_4f_level_by_r²SCAN+U_in_eV": -2.1, "position_of_the_lowest_empty_4f_level_by_r²SCAN+U_in_eV": 3.7, "whether_the_4f_shell_keeps_its_valence_in_r²SCAN+U": true}, "structure": {"cell": {"a": 9.004, "b": 10.058, "c": 14.372, "alpha": 82.14, "beta": 86.82, "gamma": 89.3}, "sites": [["Ce", "2i", 0.0209, 0.2692, 0.4591], ["Ce", "2i", 0.0826, 0.5804, 0.1668], ["Ce", "2i", 0.1057, 0.8827, 0.8176], ["Ce", "2i", 0.3311, 0.9124, 0.342], ["Ce", "2i", 0.3686, 0.5671, 0.6759], ["Ce", "2i", 0.4472, 0.2376, 0.0009], ["Si", "2i", 0.231, 0.9384, 0.0985], ["Si", "2i", 0.2488, -0.0021, 0.5842], ["Si", "2i", 0.2513, 0.5589, 0.9241], ["Si", "2i", 0.2741, 0.5586, 0.3938], ["S", "2i", 0.0101, 0.8737, 0.1141], ["S", "2i", 0.0152, 0.9934, 0.6232], ["S", "2i", 0.0424, 0.6474, 0.9524], ["S", "2i", 0.0696, 0.6445, 0.7219], ["S", "2i", 0.1063, 0.7003, 0.3456], ["S", "2i", 0.1861, 0.4819, 0.5314], ["S", "2i", 0.2482, 0.1133, 0.1667], ["S", "2i", 0.2568, 0.3858, 0.8521], ["S", "2i", 0.2945, 0.8072, 0.5408], ["S", "2i", 0.2983, 0.4112, 0.3039], ["S", "2i", 0.3084, 0.1316, 0.4632], ["S", "2i", 0.3212, 0.9814, 0.9572], ["S", "2i", 0.3395, 0.4999, 0.0569], ["S", "2i", 0.3557, 0.0256, 0.7061], ["S", "2i", 0.3666, 0.7839, 0.1657], ["S", "2i", 0.3833, 0.7097, 0.8402], ["S", "2i", 0.4809, 0.6539, 0.3943]], "relaxed_in": "r²SCAN", "starting_structure": "a measured one from the Crystallography Open Database"}, "notes_on_the_results": {"notes": ["4f levels: our DFT code calculated the crystal again in r²SCAN+U, with U − J = 5 eV on Ce's 4f electrons, which are in the valence, without spin–orbit coupling and without moving an atom. It started Ce as Ce³⁺, 4f¹, with all 4f spins parallel.", "The shell keeps that count. Its empty orbitals take 0.10 electrons more, by mixing with the neighbours' states.", "The highest filled 4f level is centred 2.1 eV below the top of the filled states that are less than half 4f, and the lowest empty one 3.7 eV above that top. This method tends to put a trivalent ion's 4f levels too low against an anion's states. At U = 5 eV, measured gaps put that error at 1.5 to 2.5 eV for the empty levels of four oxides. Filled levels seem at least as far off, and the error may be different beside other anions. The filled level here may really lie above the anion's states.", "Band gap with the 4f electrons: 2.89 eV, from states that are 1% 4f to states that are 3% 4f.", "The spin moment on Ce is 0.99 μB, and the net spin moment 6.00 μB per formula unit. By Hund's rules the free ion has an orbital moment too, which is left out here, and which opposes the spin, for J = 5/2 and gJ = 2.14 μB."]}, "run_times": {"this_calculation": ["Our DFT code, r²SCAN+U ground state and band edges, after a search of 4f occupations in PBEsol+U (54 atoms, 6 k-points, spin-polarised): 73 min on 32 vCPUs (AMD EPYC)."]}}